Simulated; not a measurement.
{"formula": "Ni3Ge", "space_group": "Pm-3m", "property": "optical response and colour of a metal", "method": {"name": "r²SCAN", "program": "dft", "known_error": "In our tests on 21 metals, its reflectance near 633 nm missed the measured one by 4 percentage points in the median, but by 19 to 28 in copper, TiN and AuAl₂, and in an earlier test by 38 in VN."}, "notes": ["The spectrum is that of independent particles, without local fields or spin–orbit coupling. The free electrons' damping isn't calculated, but taken as 0.1 eV. The transitions between bands are smeared by 0.1 eV, and their lifetimes, which would smooth peaks and dips, are left out.", "A reflectance is a flat surface's at normal incidence, and the colour is that of its mirror reflection in daylight. They and ε are means over polarisations. The film is free-standing and has that mean ε, and the sunlight is AM1.5G. The sphere is far smaller than the wavelength, and a value for a range is a mean over photon energy.", "The lowest plasmon is taken as the first energy at which ε₁ rises through zero with an ε₂ under 2, or under 5 if that zero is sharp. The strongest peak of energy loss can lie far higher. Over 8 eV ε₁ often grazes zero, so the plasmon can be many eV wide, and another zero could have counted. Its energy hasn't been tested against measurement."], "caution": "The crystal's structure or ground state is in some doubt; see the notes after the results.", "values": {"unscreened_plasma_energy_of_free_electrons_eV": 1.94, "lowest_plasmon_eV": 18.88, "interband_onset_eV": null, "reflectance_percent": {"450 nm": 60, "550 nm": 68, "633 nm": 72, "650 nm": 72}, "permittivity_at_633_nm": {"ε1": -18, "ε2": 29}, "interband_ε2": {"0.5 eV": 24, "0.75 eV": 40, "1 eV": 67, "1.25 eV": 84, "1.5 eV": 57, "2 eV": 27, "3 eV": 9.0, "5 eV": 7.7}, "plasmonic_quality_−ε1/ε2_at_633_nm": 0.62, "colour_CIELAB": {"L*": 86, "a*": 0, "b*": 8, "C*": 8}, "sunlight_absorbed_by_an_opaque_piece_percent": 33, "daylight_through_a_10_nm_film_percent": 19, "absorption_of_a_small_sphere_in_water_um2_per_um3": {"400 to 700 nm": 17, "700 to 1350 nm": 2.1}, "mean_interband_ε2_from_800_to_2500_nm": 59}, "structure": {"cell": {"a": 3.533}, "sites": [["Ni", "3c", 0, 0.5, 0.5], ["Ge", "1a", 0, 0, 0]], "relaxed_in": "r²SCAN", "starting_structure": "a calculated one from the Materials Project"}, "ground_state": {"method": "r²SCAN", "program": "dft", "energy_above_hull_meV_per_atom": 0, "magnetic_order": "none"}, "notes_on_the_results": {"notes": ["The mean ε₁ first rises through zero at 0.21 eV, but with an ε₂ of 47 that is too damped to count as a plasmon. The lowest zero that is sharp, or has little loss, is the plasmon at 18.88 eV.", "Up to 8 eV, the mean ε₂ of the transitions between bands has local peaks of 94 at 1.2 eV and 9.6 at 4.4 eV. It is already over 1 at 0.3 eV, the lowest energy that is looked at, so no onset is given. A clear window, in which it stays under 1 just above the plasmon, is looked for only where the plasmon lies under 5 eV.", "Between 0.5 and 5 eV, a small sphere of it in water absorbs with its most prominent peak at 3.58 eV, where its cross-section for each volume is 46 μm² per μm³ and ε is −1.1 + 7.6i. The sphere's plasmon needs ε₁ near −3.5 and a small ε₂.", "The remaining notes are on the crystal's structure and ground state.", "Learned potentials relaxed some other structures of this formula and put them higher, and DFT didn't calculate them, so one may still be lower."]}, "run_times": {"this_property": ["r²SCAN single point with independent-particle optics (4 atoms, 1,372 k-points, 31 empty bands): 1.9 min on 4 vCPUs (Intel Xeon)."]}}